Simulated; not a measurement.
{"formula": "BaNd2Sc2O7", "space_group": "P4_2/mnm", "property": "electric field gradients and quadrupole couplings", "method": {"name": "r²SCAN", "program": "our DFT code", "known_error": "In our tests on 74 crystals, 83 quadrupole couplings of various elements lay typically 10% from the measured ones, and within 25% four times in five, though small ones can be far off."}, "notes": ["The gradients are for atoms at rest. Vzz is the tensor's principal value of largest size. A coupling is the size of eQVzz/h, for the isotope's tabulated quadrupole moment Q (Stone, IAEA, INDC(NDS)-0833, 2021). A site's number counts its element's sites in the structure's order.", "Any hyperfine field from the 4f moments of Nd is left out.", "The remaining notes are on the crystal's structure and ground state.", "Nd is calculated as trivalent, with its 4f electrons held in the core, so their moment and levels are left out. Its PAW file is pslibrary's, regenerated with an added f projector that was set by agreement with VASP.", "The gap in r²SCAN is usually too narrow, but the 4f levels that are left out, above all Pr's and Tb's, can really lie inside a wide gap, and make the real one narrower still."], "caution": "Some of these results are doubtful; see the notes after them.", "values": {"sites": {"Ba": {"Vzz_1e21_V_per_m2": -10.6, "asymmetry": 0.59, "isotope": "137Ba", "quadrupole_coupling_size_MHz": 60.2, "highest_NQR_line_MHz": 31.8}, "Nd": {"Vzz_1e21_V_per_m2": null}, "Sc": {"Vzz_1e21_V_per_m2": 2.41, "asymmetry": 0.36, "Vzz_axis": "towards a neighbouring O", "isotope": "45Sc", "quadrupole_coupling_size_MHz": 12.8, "highest_NQR_line_MHz": 2.71}, "O1": {"Vzz_1e21_V_per_m2": 0.94, "asymmetry": 0.44, "isotope": "17O", "quadrupole_coupling_size_MHz": 0.584, "highest_NQR_line_MHz": 0.169}, "O2": {"Vzz_1e21_V_per_m2": -1.9, "asymmetry": 0.36, "isotope": "17O", "quadrupole_coupling_size_MHz": 1.17, "highest_NQR_line_MHz": 0.344}, "O3": {"Vzz_1e21_V_per_m2": -0.76, "asymmetry": 0.81, "isotope": "17O", "quadrupole_coupling_size_MHz": 0.472, "highest_NQR_line_MHz": 0.129}, "O4": {"Vzz_1e21_V_per_m2": -2.08, "asymmetry": 0.42, "isotope": "17O", "quadrupole_coupling_size_MHz": 1.29, "highest_NQR_line_MHz": 0.374}, "O5": {"Vzz_1e21_V_per_m2": 1.4, "asymmetry": 0.67, "isotope": "17O", "quadrupole_coupling_size_MHz": 0.869, "highest_NQR_line_MHz": 0.243}}}, "structure": {"cell": {"a": 5.803, "c": 20.348}, "sites": [["Ba", "4f", 0.2401, 0.2401, 0], ["Nd", "8j", 0.2256, 0.2256, 0.184], ["Sc", "8j", 0.2428, 0.2428, 0.3986], ["O", "4e", 0, 0, 0.0941], ["O", "4e", 0, 0, 0.3715], ["O", "4g", 0.2842, 0.7158, 0], ["O", "8h", 0, 0.5, 0.1131], ["O", "8j", 0.3123, 0.3123, 0.2908]], "relaxed_in": "r²SCAN", "starting_structure": "a calculated one from the Materials Project"}, "ground_state": {"method": "r²SCAN", "program": "our DFT code", "energy_above_hull_meV_per_atom": 0, "magnetic_order_without_4f_moments": "none"}, "notes_on_the_results": {"notes": ["In 10²¹ V/m², Vzz comes out as +9.54 (asymmetry 0.49) at Nd. That isn't given as a value, since the 4f electrons are frozen as a round shell, which leaves out their own gradient.", "Where the asymmetry is near 1, Vzz's sign and axis say little."]}, "run_times": {"this_property": ["Our DFT code, r²SCAN single point with electric field gradients (48 atoms, 64 k-points): 42 s on 16 vCPUs (Intel Xeon)."]}}